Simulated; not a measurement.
{"formula": "Ba2Pt4CuSb3", "space_group": "P-4m2", "property": "orbital make-up of the electronic states", "method": {"name": "r²SCAN, with Löwdin's projections of the states", "program": "our DFT code", "known_error": "In our tests on 61 crystals, our DFT code and VASP agreed within 0.05 eV on a centre and 1 point on a share nine times in ten, but another choice of orbitals often changes a share by 10 to 60% of itself, and typically moves a centre by 0.1 eV, or by 0.3 for an early metal's d and 0.7 for a metal's p."}, "notes": ["Our DFT code projects the states on free atoms' orbitals, made orthogonal by Löwdin's method, and our own script averages over energy, so counts and shares are approximate.", "A shell's centre is the mean energy of the middle 80% of its filled states, over all its element's atoms, and its marks are the means around their 10% and 90% points. Its count includes its share of the bonds, so a formally empty shell has one too.", "Energies are from the Fermi level, and states are counted down to −12 eV, or −17 for Ba 5p, Sb 5s and Sb 5p. A shell may have gaps between its marks, so its centre is a mean and needn't be a level. Weight in a distant band can pull a mark far out, and the centre too.", "Densities of states are of both spins, and are converged to about 5%, except beside narrow peaks and in dips. Those at the Fermi level are averaged over about 0.1 eV, so beside a steep edge they take in its tail.", "The rest of the states lies in shells that aren't named, such as most elements' outer s, or in no orbital, as between the atoms. Most metals' empty p shells aren't projected on, so their neighbours' counts and shares take in part of that weight.", "The empty d shell of Ba is projected on for the shares, and not for the counts.", "The d shell of Ba is wide enough to take in part of the neighbours' states, so its weight at the Fermi level can be too high.", "These states are calculated without spin–orbit coupling, which would split Ba 5p, Pt 5d and Sb 5p."], "values": {"filled_shells": {"Ba 5p": {"electrons_per_atom": 6.0, "centre_eV": -13.32, "lower_mark_eV": -13.5, "upper_mark_eV": -12.2}, "Pt 5d": {"electrons_per_atom": 9.2, "centre_eV": -3.24, "lower_mark_eV": -4.9, "upper_mark_eV": -1.4}, "Cu 3d": {"electrons_per_atom": 9.8, "centre_eV": -2.17, "lower_mark_eV": -3.5, "upper_mark_eV": -1.3}, "Sb 5s": {"electrons_per_atom": 1.7, "centre_eV": -9.92, "lower_mark_eV": -11.3, "upper_mark_eV": -4.0}, "Sb 5p": {"electrons_per_atom": 3.7, "centre_eV": -3.7, "lower_mark_eV": -5.9, "upper_mark_eV": -0.6}}, "states_at_the_fermi_level_per_eV_per_atom": 0.42, "mean_states_per_eV_per_atom_in_ranges_from_the_fermi_level": {"−1.5 to 0 eV": 0.68, "−0.3 to 0 eV": 0.42, "0 to 0.3 eV": 0.43, "0 to 1.5 eV": 0.35}, "shares_at_the_fermi_level_percent": {"Pt 5d": 32, "Sb 5p": 32, "Ba 5d": 19, "Cu 3d": 3, "Sb 5s": 2, "the rest": 13}, "states_at_the_fermi_level_per_eV_per_atom_of_its_element": {"Ba 5d": 0.4, "Pt 5d": 0.34, "Cu 3d": 0.13, "Sb 5s": 0.032, "Sb 5p": 0.45}}, "structure": {"cell": {"a": 4.69, "c": 10.516}, "sites": [["Ba", "2g", 0, 0.5, 0.2563], ["Pt", "1a", 0, 0, 0], ["Pt", "1b", 0.5, 0.5, 0], ["Pt", "2g", 0, 0.5, 0.6163], ["Cu", "1c", 0.5, 0.5, 0.5], ["Sb", "1d", 0, 0, 0.5], ["Sb", "2g", 0, 0.5, 0.8721]], "relaxed_in": "r²SCAN", "starting_structure": "a calculated one from the Alexandria database"}, "ground_state": {"method": "r²SCAN", "program": "our DFT code", "energy_above_hull_meV_per_atom": 26, "magnetic_order": "none"}, "notes_on_the_results": {"notes": ["Within 1.5 eV of the Fermi level the density of states, per eV and atom and averaged over about 0.1 eV, is highest (1.24) at the lower end of that range. Within 1.5 eV of the Fermi level it is lowest (0.29) at +1.20 eV."]}, "run_times": {"this_property": ["Our DFT code, r²SCAN single point with density of states, 2 runs (10 atoms, 256 k-points, 1,372-point k-mesh for the density of states): 44 to 49 s each on 16 vCPUs (AMD EPYC).", "Of these, the runs added for the analysis of the shells (methods run: r²SCAN) used 13 vCPU-minutes.", "Of these, the runs added for the analysis of the Fermi level (methods run: r²SCAN) used 12 vCPU-minutes.", "A calculation may also rest on runs that weren't added for it."]}}